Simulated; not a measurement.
{"formula": "BiF4", "space_group": "I4_1/amd", "property": "electric field gradients and quadrupole couplings", "method": {"name": "r²SCAN", "program": "dft", "known_error": "In our tests on 74 crystals, 83 quadrupole couplings of various elements lay typically 10% from the measured ones, and within 25% four times in five, though small ones can be far off."}, "notes": ["The gradients are for atoms at rest. Vzz is the tensor's principal value of largest size. A coupling is the size of eQVzz/h, for the isotope's tabulated quadrupole moment Q (Stone, IAEA, INDC(NDS)-0833, 2021, and for Bi arXiv:2503.19488). The gradients are calculated with harder PAW data than usual, which can change the gradients at elements other than Bi by about a tenth.", "Spin–orbit coupling is left out, which can move the gradients at and beside Bi. In our tests it moved some heavy elements' by next to nothing, and Bi's in Bi₂Se₃ by over half."], "caution": "Some of these results are doubtful; see the notes after them.", "structure": {"origin_choice": 2, "cell": {"a": 6.933, "c": 5.93}, "sites": [["Bi", "4a", 0, 0.75, 0.125], ["F", "16h", 0, 0.0592, 0.1904]], "relaxed_in": "r²SCAN", "starting_structure": "a calculated one from the Alexandria database"}, "values": {"sites": {"Bi": {"Vzz_1e21_V_per_m2": 17.0, "asymmetry": 0.0, "Vzz_axis": "along c", "isotope": "209Bi", "quadrupole_coupling_size_MHz": 173, "highest_NQR_line_MHz": 28.9}, "F": {"Vzz_1e21_V_per_m2": 14.9, "asymmetry": 0.18}}}, "ground_state": {"method": "r²SCAN", "program": "dft", "energy_above_hull_meV_per_atom": 64, "magnetic_order": "none"}, "notes_on_the_results": {"notes": ["By Löwdin's projections, Bi's p orbital along the axis of Vzz holds 0.41 electrons, and the two across it 0.44 each on average. These counts move charge from anions to cations, so they compare only between sites with like neighbours, and to about 0.03 electron. In our tests an imbalance of under 0.2 electron followed the gradient poorly.", "At F, a coarser mesh of k-points may change the gradient by up to a quarter, or by 0.04 × 10²¹ V/m² where it is small.", "The remaining notes are on the crystal's structure and ground state.", "Learned potentials relaxed some other structures of this formula and put them higher, and DFT didn't calculate them, so one may still be lower.", "The ground state's bands, in r²SCAN, touch or overlap only slightly, and that functional can close a real gap."]}, "run_times": {"this_property": ["r²SCAN single point with electric field gradients (10 atoms, 14×14×14 k-mesh, 800 eV cutoff): 21 s on 16 vCPUs (AMD EPYC).", "r²SCAN single point with electric field gradients (10 atoms, 11×11×11 k-mesh, 800 eV cutoff): 28 s on 4 vCPUs (AMD EPYC).", "r²SCAN single point (10 atoms, 9×9×9 k-mesh): 16 s on 4 vCPUs (AMD EPYC).", "Together these used 8.5 vCPU-minutes."]}}